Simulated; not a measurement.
{"formula": "BaCuSi2P3", "space_group": "P2_1/m", "property": "point defect", "of": {"defect": "C on P's site", "site": ["P", "2e", 0.9147, 0.25, 0.3685]}, "method": {"name": "HSE06 supercell at one k-point, with the atoms held where r²SCAN left them after a search in PBEsol, and corrected for its size", "program": "VASP 6.6.1, with our DFT code for the band gap and the permittivities, and pydefect 0.10.1 for the correction", "known_error": "Only two deep acceptors' levels were checked, which were 0.06 and 0.13 eV deeper than measured."}, "notes": ["Charges from +1 to −1 were calculated, in a supercell of 56 atoms whose images lie 9.5 Å apart. There, at one mean-value k-point, away from Γ, VASP relaxed nine defect structures with PBEsol, and then, with r²SCAN, the best at each charge that the defect held. A relaxation stops, often at its first step in the second functional, once it is predicted to gain under 4 meV more in the first or 8 meV in the second, and that gain is counted. One that runs out of steps may have up to 50 meV left. The size correction (after Kumagai and Oba) uses a static permittivity of 13.0 to 17.2 by axis. Of two sites it is on the one that is lowest at a charge of −1, by 0.39 eV in PBEsol. Its other charges were started only there, and on another site its levels may differ.", "Only the nearest neighbours are listed, so longer bonds may be left out.", "A shallow level's depth isn't the hybrid's own, since the model takes its mass and permittivity from the study in r²SCAN."], "values": {"host_band_gap_eV": 1.14, "stable_charges": [0, -1], "transition_levels": [{"charges": "0/-1", "above_valence_band_eV": 0.03, "below_conduction_band_eV": 1.1, "kind": "shallow acceptor"}]}, "structure": {"cell": {"a": 4.56, "b": 10.198, "c": 6.97, "beta": 109.24}, "sites": [["Ba", "2e", 0.2207, 0.25, 0.0088], ["Cu", "2e", 0.4138, 0.25, 0.5973], ["Si", "4f", 0.231, 0.559, 0.5274], ["P", "2e", 0.9147, 0.25, 0.3685], ["P", "4f", 0.3785, 0.5539, 0.2467]], "relaxed_in": "r²SCAN", "starting_structure": "a calculated one from the Open Quantum Materials Database"}, "ground_state": {"method": "r²SCAN", "program": "our DFT code", "energy_above_hull_meV_per_atom": 8, "magnetic_order": "none"}, "notes_on_the_results": {"notes": ["VASP then ran HSE06 on three of the defect's structures and on the perfect cell, with the atoms held. Those are the states that were stable in r²SCAN or might become so, and the hybrid hasn't tested any other charge. The valence-band top is the perfect cell's highest level, moved by r²SCAN's step from its k-point to the true top, and the gap of 1.1 eV is HSE06's by our DFT code.", "As the Fermi level rises through the gap, the defect's charge goes from 0 to −1. (0/−1) is shallow: no deeper state of its hole was found, and a hydrogen-like model with a calculated band mass of 0.57 free-electron masses binds it by roughly 0.033 eV. No positive state was found to be stable in the gap (though the crossing (+1/−1) lies only 0.06 eV inside the valence band).", "Counting from the valence-band top, the study from r²SCAN's energies, in the same gap, has (0/−1) shallow, about 0.033 eV from the valence-band top by a hydrogen-like model.", "At a charge of −1, it has 2 Si at 1.84 Å and 1 Cu at 2.02 Å, where P had 2 Si at 2.25 Å and 1 Cu at 2.31 Å, and lies 0.3 Å off the site.", "The remaining notes are on the crystal's structure and ground state.", "At its size, the gap in r²SCAN is typically 20 to 40% too narrow, by our tests, and can be under half the real one."]}, "run_times": {"this_property": ["Our DFT code, r²SCAN single point (14 atoms, 40 k-points): 11 s on 4 vCPUs (AMD EPYC).", "Our DFT code, HSE06 single point with band energies (14 atoms, 48 k-points, bands at 2 k-points): 2.7 min on 16 vCPUs (AMD EPYC).", "Our DFT code, r²SCAN single point with band energies (14 atoms, 81 k-points, bands at 4 k-points): 10 s on 4 vCPUs (AMD EPYC).", "Our DFT code, r²SCAN DFPT Γ-point phonons, permittivity and Born charges with their ground state (14 atoms, 90 k-points, further k-points of its own for the field's response): 2.5 min on 16 vCPUs (AMD EPYC).", "pydefect, finite-size charge corrections, 12 runs: 2 to 3 s each on 4 vCPUs (AMD EPYC), summing to 26 s.", "Its runs, timed or not, include those on the perfect crystal, and the semilocal search for the defect's structures."]}}